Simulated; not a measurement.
{"formula": "Tb7MnBr12", "space_group": "R-3", "property": "altermagnetism and spin splitting", "method": {"name": "r²SCAN+rVV10", "program": "our DFT code", "known_error": "Its classing of a given order agreed with a second analysis for all 137 antiferromagnets in our tests, so it is as sure as the calculated order and structure."}, "notes": ["The class leaves out the moments of the 4f electrons that are held in the core, and so holds only while those have no order of their own.", "The remaining notes are on the crystal's structure and ground state.", "Tb is calculated as trivalent, with its 4f electrons held in the core, so their moment and levels are left out. Its PAW file is pslibrary's, regenerated with an added f projector that was set by agreement with VASP.", "Without a U, the gap in r²SCAN+rVV10 of a compound with moments on an open d shell can be several times too narrow.", "r²SCAN+rVV10 can choose the wrong magnetic order, or give one to a crystal that really has none."], "structure": {"cell": {"a": 14.52, "c": 10.101}, "sites": [["Tb", "3a", 0, 0, 0], ["Tb", "18f", 0.0453, 0.1675, 0.3518], ["Mn", "3b", 0, 0, 0.5], ["Br", "18f", 0.0174, 0.5872, 0.1605], ["Br", "18f", 0.0493, 0.179, 0.8427]], "relaxed_in": "r²SCAN+rVV10", "starting_structure": "a calculated one from the Materials Project"}, "values": {"is_altermagnet_without_4f_moments": false, "largest_spin_moment_within_a_sphere_without_4f_moments_μB": 2.85}, "ground_state": {"method": "r²SCAN+rVV10", "program": "our DFT code", "energy_above_hull_meV_per_atom": 23, "magnetic_order_without_4f_moments": "antiferromagnetic"}, "notes_on_the_results": {"notes": ["In the calculated order, spins are opposed in all of the Mn–Mn pairs at 9.03 Å and in all at 10.10 Å. The real crystal's pattern can be another.", "It isn't an altermagnet, since a translation takes one spin's atoms to the other's, which makes the two spins' bands the same at every k-point. None of the orders that were searched is one."]}}